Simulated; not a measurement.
{"formula": "NbO2", "space_group": "C2/m", "property": "Seebeck coefficient against doping and temperature", "of": {"carriers": "holes"}, "method": {"name": "Boltzmann equation at a constant relaxation time, on r²SCAN's bands with spin–orbit coupling", "program": "The DFT code and BoltzTraP2 26.3.1", "known_error": "In our tests on six undoped semimetals at 300 K, it had the wrong sign in four, and missed the measured coefficients by 9 to 177 μV/K. In later tests with the DFT code on ScAs and WSi₂, whose bands overlap by over 1 eV, it had the right signs, and missed their small coefficients by up to 7 μV/K. In our tests on 18 doped crystals with gaps under 1 eV in r²SCAN, it missed 76 measured coefficients by 24 μV/K in the median, and nine in ten by under 100."}, "notes": ["BoltzTraP2 interpolated the bands from 269 k-points that symmetry leaves distinct, and misses further points near the edges by about 1 meV.", "Each mass is that of one parabolic band with as many holes and the same conductivity or Seebeck coefficient. Those are of the holes alone, and count the undoped crystal's own among them.", "The values without an axis are for grains of all orientations side by side. In so low a symmetry the axes are the conductivity's principal ones, which are found anew at each doping and temperature.", "While one sign of carrier conducts, the coefficient depends on how the relaxation time changes with energy, and not on its length. The second set of values has scattering in proportion to the density of states, which in doped crystals missed measurements by more, nearly always falling short, and sometimes had the wrong sign. Among undoped semimetals it had the measured sign in CoSi, NbP, NbAs, TaAs and ScAs, but on r²SCAN's bands not in Fe₂VAl.", "Doping only moves the Fermi level in the static crystal's bands, which is crude at 10²¹ per cm³. Phonon drag and polarons are left out, and whether the crystal can be so doped or so heated isn't calculated."], "caution": "Some of these results are doubtful; see the notes after them.", "values": {"net_doping_per_cm3": [1e+18, 1e+19, 1e+20, 1e+21], "seebeck_coefficient_microvolt_per_K": {"300 K": [1, 4, 36, 104], "600 K": [-27, -26, -15, 63], "900 K": [-45, -45, -41, 0]}, "seebeck_coefficient_with_scattering_by_density_of_states_microvolt_per_K": {"300 K": [-70, -69, -63, -6], "600 K": [-80, -80, -80, -65], "900 K": [-81, -81, -82, -81]}, "seebeck_coefficient_by_axis_microvolt_per_K": {"best conducting": {"300 K": [-39, -36, -5, 98], "600 K": [-62, -61, -51, 42], "900 K": [-74, -73, -70, -29]}, "second": {"300 K": [41, 46, 86, 112], "600 K": [15, 16, 28, 90], "900 K": [-3, -2, 2, 41]}, "third": {"300 K": [24, 24, 24, 105], "600 K": [0, 1, 6, 53], "900 K": [-28, -28, -25, 2]}}, "conductivity_over_relaxation_time_1e18_per_ohm_m_s": {"300 K": [4.5, 4.5, 4.6, 10], "600 K": [9.2, 9.2, 9.0, 10], "900 K": [13, 13, 13, 13]}, "conductivity_over_relaxation_time_by_axis_1e18_per_ohm_m_s": {"best conducting": {"300 K": [6.4, 6.3, 6.1, 15], "600 K": [14, 14, 14, 14], "900 K": [22, 22, 21, 19]}, "second": {"300 K": [5.2, 5.2, 5.6, 11], "600 K": [9.5, 9.5, 9.6, 13], "900 K": [13, 13, 13, 14]}, "third": {"300 K": [2.1, 2.1, 2.1, 3.8], "600 K": [3.9, 3.9, 3.9, 4.4], "900 K": [5.4, 5.4, 5.4, 5.4]}}, "undoped_seebeck_coefficient_microvolt_per_K": {"300 K": 1, "600 K": -27, "900 K": -45}, "undoped_seebeck_coefficient_with_scattering_by_density_of_states_microvolt_per_K": {"300 K": -70, "600 K": -80, "900 K": -81}, "undoped_seebeck_coefficient_by_axis_microvolt_per_K": {"best conducting": {"300 K": -39, "600 K": -62, "900 K": -74}, "second": {"300 K": 40, "600 K": 14, "900 K": -3}, "third": {"300 K": 24, "600 K": 0, "900 K": -28}}, "undoped_conductivity_over_relaxation_time_1e18_per_ohm_m_s": {"300 K": 4.5, "600 K": 9.2, "900 K": 13}, "undoped_conductivity_over_relaxation_time_by_axis_1e18_per_ohm_m_s": {"best conducting": {"300 K": 6.4, "600 K": 14, "900 K": 22}, "second": {"300 K": 5.2, "600 K": 9.5, "900 K": 13}, "third": {"300 K": 2.1, "600 K": 3.9, "900 K": 5.4}}, "undoped_carriers_of_each_sign_per_cm3": {"300 K": 1.5e+20, "600 K": 4e+20, "900 K": 7.2e+20}, "fermi_level_below_the_valence_band_top_eV": {"300 K": [0.0, 0.0, 0.01, 0.07], "600 K": [-0.03, -0.02, -0.02, 0.04], "900 K": [-0.05, -0.05, -0.04, 0.01]}, "conductivity_mass_in_electron_masses": {"300 K": [2.3, 2.3, 2.4, 3.0], "600 K": [3.8, 3.8, 3.8, 4.2], "900 K": [5.4, 5.4, 5.4, 5.8]}, "seebeck_mass_in_electron_masses": {"300 K": [3.9, 3.9, 3.9, 4.5], "600 K": [3.9, 3.9, 3.9, 3.8], "900 K": [3.1, 3.1, 3.1, 2.9]}, "highest_power_factor_over_relaxation_time_1e10_W_per_m_K2_s": {"300 K": 11, "600 K": 4.1, "900 K": 0.00022}, "doping_at_that_power_factor_per_cm3": {"300 K": 1e+21, "600 K": 1e+21, "900 K": 1e+21}, "seebeck_coefficient_at_that_power_factor_microvolt_per_K": {"300 K": 104, "600 K": 63, "900 K": 0}, "overlap_of_these_bands_eV": 0.04}, "structure": {"cell": {"a": 13.191, "b": 3.87, "c": 6.842, "beta": 111.56}, "sites": [["Nb", "4i", 0.0892, 0, 0.1561], ["Nb", "4i", 0.1932, 0, 0.7659], ["O", "4i", 0.0641, 0, 0.8335], ["O", "4i", 0.1387, 0, 0.4868], ["O", "4i", 0.2654, 0, 0.1548], ["O", "4i", 0.3611, 0, 0.8276]], "relaxed_in": "r²SCAN", "starting_structure": "a calculated one from the Alexandria database"}, "ground_state": {"method": "r²SCAN", "program": "dft", "energy_above_hull_meV_per_atom": 47, "magnetic_order": "none"}, "notes_on_the_results": {"notes": ["The undoped crystal's own electrons and holes change the coefficient by 10 μV/K or more up to 10²¹ per cm³ at 300 K, up to 10²¹ at 600 K and up to 10²¹ at 900 K, and the second set's often at heavier doping and lower temperature too. Those values, of which some even have their sign reversed, hang on the overlap, and on giving electrons and holes the same relaxation time. r²SCAN can close a real gap. HSE06 gives these bands a gap of 0.33 eV.", "The bands have an overlap of 0.04 eV, against a gap or overlap of under 0.05 eV without spin–orbit coupling. A narrow gap or an overlap can change much with the method, and these results with it.", "Within 0.3 eV of their top, the valence bands have maxima at a point near k = (0, 0.15, 0.5) (2 valleys). Here k is in the reciprocal axes of the conventional cell. Valleys with a barrier of under 15 meV between them count as one.", "If the real crystal has a gap, even HSE06 may leave it too narrow or closed, since the structure was relaxed without one, which can move the bonds that set it.", "The undoped values hang on the overlap, and the coefficient above all on the assumption that electrons and holes have the same relaxation time. At 300 K the two sets disagree even in its sign, so the bands alone don't settle it.", "The highest power factor is sought among the dopings of 10¹⁷ to 10²¹ per cm³ that give the coefficient the carriers' own sign, and leave the Fermi level within 0.5 eV of the overlap. At 300, 600 and 900 K it is still rising at one of those limits. At 600 and 900 K its coefficient is under 100 μV/K in size, so the carriers' own conduction of heat would leave a poor thermoelectric.", "The remaining notes are on the crystal's structure and ground state.", "The crystal lies 47 meV per atom above another structure of this formula, one from the Materials Project in space group I4_1/a.", "The ground state's bands, in r²SCAN, touch or overlap only slightly, and that functional can close a real gap."]}, "run_times": {"this_property": ["r²SCAN+SOC single point with band energies, 2 runs (12 atoms, 384 k-points): 30 s (bands at 80 k-points) and 45 s (bands at 229 k-points) on 16 vCPUs (AMD EPYC).", "BoltzTraP2, band interpolation and Boltzmann transport (12 atoms, 6 bands, 269 irreducible k-points): 4 s on 4 vCPUs (AMD EPYC).", "BoltzTraP2, band interpolation and search for valleys (12 atoms, 6 bands, 269 irreducible k-points): 2 s on 4 vCPUs (AMD EPYC).", "Together these used 20 vCPU-minutes."]}}